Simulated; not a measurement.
{"formula": "Na3Nd2YTe6", "space_group": "C2/m", "property": "relaxed structure and formation energy", "method": {"name": "r²SCAN+rVV10", "program": "our DFT code"}, "notes": ["A learned potential took the relaxation's first steps, and DFT finished it. No distortion of lower symmetry was looked for, except any that an order of spins or orbitals brings, so the crystal may be unstable against one.", "The values with spin–orbit coupling rest on a further run, with no atom moved. All the others leave it out. In our tests on six compounds, our DFT code and VASP differed by 0.01 eV per atom on average in the coupling's effect on the formation energy.", "The hull is built from a list of measured and predicted phases of these elements, in the same method. Most of those were relaxed by a learned potential and then loosely by DFT, which in a few left the potential's cell as it was.", "A label such as Na1 counts that element's sites, in the structure's order.", "The formation energy is relative to bcc Na, double hcp Nd, hcp Y (ferromagnetic in r²SCAN+rVV10, unlike the real metal; the moments lower that metal by about 40 meV per Y atom) and trigonal Te.", "Our list of phases has no other structure of this formula, so none was compared.", "Nd is calculated as trivalent, with its 4f electrons held in the core, so their moment and levels are left out. Its PAW file is pslibrary's, regenerated with an added f projector that was set by agreement with VASP.", "Holding 4f in the core leaves false steps in formation energy from one lanthanide to the next. The energy above the hull mostly cancels these steps. A frozen 4f shell overstates the lanthanides' contraction. In our r²SCAN tests against measured cells, insulators' volumes were typically 2% too large with Pr or Nd and 1 to 2% too small with Dy to Tm, against 0.5% too large with Y, La or Lu.", "The gap in r²SCAN+rVV10 is typically 20 to 30% too narrow, by our tests.", "With spin–orbit coupling a gap in r²SCAN+rVV10 is usually too narrow, so it needn't be nearer the real one than the gap without.", "Its values with spin–orbit coupling are our DFT code's without it, plus the changes that VASP finds in r²SCAN, since our DFT code can't add it with our PAW files that hold 4f electrons in the core."], "values": {"formation_energy_eV_per_atom": -1.576, "energy_above_hull_meV_per_atom": 2, "band_gap_eV": 1.4, "gap_is_direct": false, "least_direct_gap_eV": 1.95, "density_g_per_cm3": 5.2, "volume_Å3_per_atom": 32.27, "magnetic_order_without_4f_moments": "none", "formation_energy_with_spin_orbit_eV_per_atom": -1.563, "band_gap_with_spin_orbit_eV": 1.11, "least_direct_gap_with_spin_orbit_eV": 1.84, "dimensions_of_bonding": 3, "is_polar": false, "nearest_neighbours_Å": {"Y–Te": 3.1, "Nd–Te": 3.16, "Na–Te": 3.2}, "neighbours": {"Na1": "6 Te (4 at 3.20 and 2 at 3.27 Å) [NaTe₆ octahedron, angles 86 to 94°]", "Na2": "6 Te (2 at 3.20, 2 at 3.22 and 2 at 3.25 Å) [NaTe₆ octahedron, angles 86 to 93°]", "Nd": "6 Te (2 at 3.16 and 4 at 3.17 Å) [NdTe₆ octahedron]", "Y": "6 Te at 3.10 Å [YTe₆ octahedron]", "Te1": "1 Y at 3.10 Å, 2 Nd at 3.16 Å and 3 Na (2 at 3.22 and 1 at 3.27 Å)", "Te2": "1 Y at 3.10 Å, 2 Nd at 3.17 Å and 3 Na (2 at 3.20 and 1 at 3.25 Å)"}, "lowest_mixture_of_other_formulas": [{"formula": "NaNdTe2", "space_group": "R-3m", "share_of_atoms": 0.667, "formation_energy_eV_per_atom": -1.579, "structure_is_by_analogy": true}, {"formula": "NaYTe2", "space_group": "R-3m", "share_of_atoms": 0.333, "formation_energy_eV_per_atom": -1.577, "structure_is_by_analogy": true}], "energy_above_that_mixture_meV_per_atom": 2}, "structure": {"cell": {"a": 7.755, "b": 13.431, "c": 7.872, "beta": 109.19}, "sites": [["Na", "2a", 0, 0, 0], ["Na", "4g", 0, 0.3311, 0], ["Nd", "4h", 0, 0.1664, 0.5], ["Y", "2d", 0, 0.5, 0.5], ["Te", "4i", 0.2543, 0, 0.7406], ["Te", "8j", 0.2433, 0.3369, 0.7407]], "relaxed_in": "r²SCAN+rVV10", "before_relaxation": {"source": "a calculated one from the Alexandria database", "space_group": "C2/m", "cell": {"a": 7.81, "b": 13.53, "c": 8.011, "beta": 108.99}, "sites": [["Na", "2a", 0, 0, 0], ["Na", "4g", 0, 0.3312, 0], ["Nd", "4h", 0, 0.1663, 0.5], ["Y", "2d", 0, 0.5, 0.5], ["Te", "4i", 0.2531, 0, 0.7369], ["Te", "8j", 0.242, 0.3368, 0.7369]]}}, "notes_on_the_results": {"notes": ["Through its 6 Te, each Na shares edges with 6 Na, 4 Nd and 2 Y, and corners with 4 Nd and 2 Y. Through its 6 Te, Nd shares edges with 6 Na, 3 Nd and 3 Y, and corners with 6 Na. Through its 6 Te, Y shares edges with 6 Na and 6 Nd, and corners with 6 Na.", "No moments survive from a start with parallel spins.", "The band gap is indirect, from Γ to the zone-boundary point k = (0, 1, 0). The least direct gap lies at the zone-boundary point k = (0.5, 0.5, −0.5). Here k is in the reciprocal axes of the conventional cell.", "In VASP's r²SCAN, the gap with spin–orbit coupling is 1.14 eV, against 1.43 eV without it. Its band edges weren't searched for again with spin–orbit coupling, so its gap with that may be too wide."], "on_the_method": {"known_error": "On compounds with a large volume per atom in our tests, it missed measured formation enthalpies by 0.06 eV per atom and volumes by 1.7% on average. Its competing phases and elements may have used any of our builds. Put on one zero, their energies agreed within 0.13 meV per atom in nine of ten, but about one magnetic run in fifty ended in another state."}}, "run_times": {"relaxation_and_ground_state": ["The learned potential PET-OMat, first guess at the structure, which DFT may not use (12 atoms): 11 s on 4 vCPUs (AMD EPYC).", "Our DFT code, r²SCAN+rVV10 single point (12 atoms, 3×3×3 k-mesh, spin-polarised): 20 s on 4 vCPUs (Intel Xeon).", "Our DFT code, r²SCAN+rVV10 single point (12 atoms, 96 k-points): 10 s on 16 vCPUs (Intel Xeon).", "Our DFT code, r²SCAN+rVV10 relaxation (12 atoms, 3×3×3 k-mesh, 5 steps): 11 s on 16 vCPUs (Intel Xeon).", "Our DFT code, r²SCAN+rVV10 single point with band energies, 2 runs (12 atoms, 3×3×3 k-mesh): 12 s (bands at 52 k-points) and 15 s (bands at 80 k-points) on 16 vCPUs (Intel Xeon).", "Our DFT code, r²SCAN+rVV10 single point with band energies (12 atoms, 3×3×3 k-mesh, bands at 15 k-points): 28 s on 4 vCPUs (Intel Xeon)."]}}